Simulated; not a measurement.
{"formula": "BaCe2NiS5", "space_group": "I4/mcm", "property": "effective masses", "method": {"name": "r²SCAN without spin–orbit coupling or phonons, as the bare bands' conductivity masses, averaged over each edge's carriers at 300 K", "program": "The DFT code and BoltzTraP2 26.3.1"}, "notes": ["A carrier's mass is the harmonic mean over directions.", "The distance to the next band is the least at one k-point, among the states within 0.1 eV of the edge.", "The masses are averaged over magnetic domains.", "The moments are held in their order, which a real crystal may have lost at 300 K. Another order, even of nearly the same energy, can halve or double a heavy mass.", "Values are capped at 50 mₑ. A heavier mass is only rough, and the interpolation's noise can make it far too light.", "The remaining notes are on the crystal's structure and ground state.", "r²SCAN leaves the 4f electron of trivalent Ce at the Fermi level, which can make an insulator a metal. A partly filled 4f shell has several states in r²SCAN, and a calculation can end in one that is up to 0.1 eV per atom above the lowest.", "Beside the open 4f shell of trivalent Ce, Eu or Yb, the gap in r²SCAN usually opens at the 4f levels, and was 4 to 8 times too narrow in our tests on five oxides.", "r²SCAN can choose the wrong magnetic order, or give one to a crystal that really has none."], "caution": "Some of these results are doubtful; see the notes after them.", "values": {"electron_mass_mₑ": 7.6, "electron_masses_by_direction_mₑ": {"in the ab plane": 5.2, "along c": "over 50"}, "electron_density_of_states_mass_mₑ": 7.6, "effective_density_of_conduction_states_at_300_K_per_cm3": 5.3e+20, "distance_to_the_next_conduction_band_of_its_spin_eV": 0.0, "hole_mass_mₑ": "over 50", "hole_masses_by_direction_mₑ": {"in the ab plane": "over 50", "along c": "over 50"}, "hole_density_of_states_mass_mₑ": 26, "effective_density_of_valence_states_at_300_K_per_cm3": 3.2e+21, "distance_to_the_next_valence_band_of_its_spin_eV": 0.0}, "structure": {"cell": {"a": 7.855, "c": 13.516}, "sites": [["Ba", "4a", 0, 0, 0.25], ["Ce", "8h", 0.1624, 0.6624, 0], ["Ni", "4b", 0, 0.5, 0.25], ["S", "4c", 0, 0, 0], ["S", "16l", 0.1455, 0.6455, 0.3645]], "relaxed_in": "r²SCAN", "starting_structure": "a calculated one from the Alexandria database"}, "ground_state": {"method": "r²SCAN", "program": "dft", "energy_above_hull_meV_per_atom": 9, "magnetic_order": "antiferromagnetic"}, "notes_on_the_results": {"notes": ["Electrons: 5.25 mₑ in the ab plane and 80 along c, with a harmonic mean of 7.62. Their density-of-states mass, with all bands and valleys, is 7.62 mₑ. At the edge's own wavevector, the next band of its spin lies 0.05 eV higher. Among the states within 0.1 eV of the edge, that vertical distance falls to zero.", "Holes: 170 mₑ in the ab plane and 310 along c, with a harmonic mean of 200. Their density-of-states mass, with all bands and valleys, is 25.6 mₑ. At the edge's own wavevector, the next band of its spin lies 0.04 eV lower. Among the states within 0.1 eV of the edge, that vertical distance falls to zero.", "The gap of these bands, 0.16 eV, is well under HSE06's, 2.13, but HSE06 can overstate the gaps of such compounds, so either may be the nearer.", "The real crystal may be a metal, without these band edges.", "The conduction band may be cerium's 4f, which r²SCAN misplaces.", "The magnetic cell is twice as large as the crystal's primitive cell. That folds the bands, so the next band can be the same one, brought from another wavevector.", "The remaining notes are on the crystal's structure and ground state.", "In its magnetic order, a distortion strains the crystal by up to 0.6% and shifts atoms by up to 0.07 Å, which is averaged out in the structure that is given."], "on_the_method": {"known_error": "We have no test on magnets or on bands as narrow as its electrons' and holes', whose masses depend strongly on the functional, and whose real carriers often hop as small polarons."}}, "run_times": {"this_property": ["r²SCAN single point with band energies, with its SCF unconverged, 6 runs (36 atoms, 128 k-points, spin-polarised): from 5.9 min (bands at 243 k-points) to 19 min (bands at 167 k-points) on 16 vCPUs, summing to 76 min.", "r²SCAN single point with band energies, 6 runs (36 atoms, 128 k-points, spin-polarised): from 21 min (bands at 26 k-points) to 37 min (bands at 320 k-points) on 32 vCPUs (Intel Xeon), summing to 2.7 h.", "BoltzTraP2, band interpolation and Boltzmann transport (36 atoms, 16 bands, 396 irreducible k-points): 5 s on 4 vCPUs (AMD EPYC).", "Together these used 108 vCPU-hours."]}}